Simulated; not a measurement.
{"formula": "K2Sn(AsO4)2", "space_group": "P-3", "property": "relaxed structure and formation energy", "method": {"name": "r²SCAN", "program": "dft", "known_error": "On oxides and halides in our tests, it missed measured formation enthalpies by 0.07 eV per atom and volumes by 1% on average. Its competing phases and elements may have used any of our builds. Put on one zero, their energies agreed within 0.13 meV per atom in nine of ten, but about one magnetic run in fifty ended in another state."}, "notes": ["A learned potential took the relaxation's first steps, and DFT finished it. No distortion of lower symmetry was looked for, except any that an order of spins or orbitals brings, so the crystal may be unstable against one.", "The values with spin–orbit coupling rest on a further run, with no atom moved. All the others leave it out.", "The hull is built from a list of measured and predicted phases of these elements, in the same method. Most of those were relaxed by a learned potential and then loosely by DFT, which in a few left the potential's cell as it was.", "A label such as O1 counts that element's sites, in the structure's order.", "Our list of phases has no other structure of this formula, so none was compared.", "The gap in r²SCAN is typically 20 to 30% too narrow, by our tests."], "values": {"formation_energy_eV_per_atom": -1.741, "energy_above_hull_meV_per_atom": 0, "cohesive_energy_eV_per_atom": 4.31, "band_gap_eV": 3.88, "gap_is_direct": false, "least_direct_gap_eV": 3.93, "density_g_per_cm3": 3.69, "volume_Å3_per_atom": 16.42, "magnetic_order": "none", "formation_energy_with_spin_orbit_eV_per_atom": -1.739, "band_gap_with_spin_orbit_eV": 3.88, "least_direct_gap_with_spin_orbit_eV": 3.93, "dimensions_of_bonding": 3, "is_polar": false, "nearest_neighbours_Å": {"As–O": 1.66, "Sn–O": 2.05, "K–O": 2.62}, "neighbours": {"K": "7 O (1 at 2.62, 3 at 2.84 and 3 at 2.96 Å)", "Sn": "6 O at 2.05 Å [SnO₆ octahedron]", "As": "4 O (1 at 1.66 and 3 at 1.70 Å) [AsO₄ tetrahedron]", "O1": "1 As at 1.66 Å and 4 K (1 at 2.62 and 3 at 2.96 Å)", "O2": "1 As at 1.70 Å, 1 Sn at 2.05 Å (As–O–Sn 132°) and 1 K at 2.84 Å"}, "shortest_distances_of_other_pairs_Å": {"K–K": 3.98}, "lowest_mixture_of_other_formulas": [{"formula": "KSnO(AsO4)", "space_group": "Pna2_1", "share_of_atoms": 0.615, "formation_energy_eV_per_atom": -1.779, "structure_is_from": "the Materials Project"}, {"formula": "KAsO3", "space_group": "Pbcn", "share_of_atoms": 0.385, "formation_energy_eV_per_atom": -1.671, "structure_is_from": "the Materials Project"}], "energy_above_that_mixture_meV_per_atom": -4}, "structure": {"cell": {"a": 5.128, "c": 9.375}, "sites": [["K", "2d", "1/3", "2/3", 0.3578], ["Sn", "1a", 0, 0, 0], ["As", "2d", "1/3", "2/3", 0.8148], ["O", "2d", "1/3", "2/3", 0.6374], ["O", "6g", 0.0336, 0.3382, 0.8706]], "relaxed_in": "r²SCAN", "before_relaxation": {"source": "a guess, made by putting other elements into another crystal's structure, and relaxing or resizing it with learned potentials", "space_group": "P-3", "cell": {"a": 5.131, "c": 9.334}, "sites": [["K", "2d", "1/3", "2/3", 0.3564], ["Sn", "1a", 0, 0, 0], ["As", "2d", "1/3", "2/3", 0.8141], ["O", "2d", "1/3", "2/3", 0.6357], ["O", "6g", 0.0331, 0.3383, 0.8703]]}}, "notes_on_the_results": {"notes": ["Through its 6 O, Sn shares corners with 6 As. Through its 4 O, As shares corners with 3 Sn. That count leaves out K.", "The formation energy is relative to bcc K, grey Sn, black As (not its usual form) and O₂ molecules.", "The relaxed crystal is itself among the listed phases, one built by analogy with a form of K₂SnP₂O₈.", "No moments survive from a start with parallel spins.", "The band gap is indirect, from A to Γ. The least direct gap lies at Γ."]}, "run_times": {"relaxation_and_ground_state": ["The learned potential PET-MAD, first guess at the structure, which DFT may not use (13 atoms): 13 s on 4 vCPUs (AMD EPYC).", "r²SCAN single point, 3 runs (13 atoms): from 11 s (36 k-points) to 21 s (243 k-points) on 4 vCPUs (Intel Xeon), summing to 46 s.", "r²SCAN relaxation (13 atoms, 48 k-points, 5 steps): 21 s on 4 vCPUs (Intel Xeon).", "r²SCAN single point with band energies, 2 runs (13 atoms, 48 k-points): 12 s (bands at 7 k-points) and 23 s (bands at 53 k-points) on 4 vCPUs (Intel Xeon).", "r²SCAN+SOC single point with band energies (13 atoms, 36 k-points, bands at 10 k-points): 9 s on 16 vCPUs (Intel Xeon).", "Together these used 10 vCPU-minutes."]}}